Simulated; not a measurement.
{"formula": "Gd3MnGaS7", "space_group": "P6_3", "property": "electronic permittivity and Born charges", "method": {"name": "HSE06 perturbation theory, with the ions held, on the structure from r²SCAN, in its magnetic order and averaged over that order's domains", "program": "dft", "known_error": "In our tests of HSE06 on 15 magnetic insulators, beside four in which it gave no value or didn't finish, the electronic permittivity was typically 6% from the measured one, and no crystal's mean error was much over 10%, except in two compounds of Eu, whose values were 20 and 51% too high."}, "notes": ["The indices and the reflectance, at normal incidence, hold well below the gap and above the vibrations, and the polarisability is by Clausius and Mossotti's relation. A single permittivity is a mean over directions, and the single index and the reflectance follow from the mean electronic permittivity. The principal indices are listed lowest first, and the birefringence is their spread.", "Tensors have x along a and y in the plane of a and b, and a Born tensor is that of the atom at its site's listed position, with a row for each direction of the field. An element's sites are numbered in the structure's order.", "The structure's stability wasn't tested in HSE06.", "The remaining notes are on the crystal's structure and ground state.", "r²SCAN can choose the wrong magnetic order, or give one to a crystal that really has none."], "caution": "Some of these results are doubtful; see the notes after them.", "structure": {"cell": {"a": 9.771, "c": 6.157}, "sites": [["Gd", "6c", 0.1519, 0.3787, 0], ["Mn", "2a", 0, 0, 0.3163], ["Ga", "2b", "1/3", "2/3", 0.4237], ["S", "2b", "1/3", "2/3", 0.7886], ["S", "6c", 0.0917, 0.5718, 0.2677], ["S", "6c", 0.1022, 0.2407, 0.5816]], "relaxed_in": "r²SCAN", "starting_structure": "a calculated one from the Materials Project"}, "values": {"electronic_permittivity": 6.55, "refractive_index": 2.56, "principal_refractive_indices": [2.547, 2.547, 2.587], "birefringence": 0.04, "reflectance_below_the_gap": 0.192, "electronic_polarisability_Å3_per_formula_unit": 39.5, "electronic_permittivity_tensor": [[6.48, 0, 0], [0, 6.48, 0], [0, 0, 6.69]], "born_charges_e": [{"site": "Gd", "mean": 4.07, "tensor": [[3.53, -0.11, 0.23], [-0.02, 4.89, 0.55], [0.16, -0.03, 3.78]]}, {"site": "Mn", "mean": 2.22, "tensor": [[1.95, -0.02, 0], [0.02, 1.95, 0], [0, 0, 2.78]]}, {"site": "Ga", "mean": 2.66, "tensor": [[2.45, 0.06, 0], [-0.06, 2.45, 0], [0, 0, 3.09]]}, {"site": "S1", "mean": -2.39, "tensor": [[-2.21, -0.03, 0], [0.03, -2.21, 0], [0, 0, -2.74]]}, {"site": "S2", "mean": -2.33, "tensor": [[-2.57, 0.18, 0.23], [0.22, -2.38, -0.12], [0.41, -0.11, -2.05]]}, {"site": "S3", "mean": -2.57, "tensor": [[-2.7, -0.03, 0.14], [-0.14, -2.23, -0.46], [0.09, -0.21, -2.77]]}]}, "ground_state": {"method": "r²SCAN", "program": "dft", "energy_above_hull_meV_per_atom": 1, "magnetic_order": "antiferromagnetic"}, "notes_on_the_results": {"notes": ["Those differ slightly, which adds to the error of any difference between the runs, and can by itself fail a check.", "The field's k-mesh was a little too coarse. So HSE06's response is corrected by half of the change that PBEsol+U shows from that mesh to a converged one, since HSE06's electronic permittivity changed by about that share in our tests. Uncorrected, the mean electronic permittivity is 6.42.", "The remaining notes are on the crystal's structure and ground state.", "Without a U, the gap in r²SCAN of a compound with moments on an open d shell can be several times too narrow."]}, "run_times": {"this_property": ["HSE06 single point (48 atoms, 6 k-points, spin-polarised): 2.7 min on 16 vCPUs (Intel Xeon).", "HSE06 DFPT permittivity and Born charges with their ground state (48 atoms, 6 k-points, spin-polarised): 97 min on 32 vCPUs (AMD EPYC).", "PBEsol+U single point, 2 runs (48 atoms, spin-polarised): 21 s (12 k-points) and 58 s (40 k-points) on 16 vCPUs.", "PBEsol+U single point with band energies, 3 runs (48 atoms, 40 k-points, spin-polarised): from 66 s (bands at 9 k-points) to 3.0 min (bands at 35 k-points) on 16 vCPUs, summing to 7.1 min.", "PBEsol+U DFPT permittivity and Born charges with their ground state (48 atoms, 6 k-points, spin-polarised): 30 min on 16 vCPUs (Intel Xeon).", "PBEsol+U DFPT permittivity and Born charges with their ground state (48 atoms, 30 k-points, further k-points of its own for the field's response, spin-polarised): 6.2 min on 16 vCPUs (Intel Xeon).", "Together these used 64 vCPU-hours."]}}